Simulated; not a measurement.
{"material": "amorphous Zn₆₄Sn₂₆Ga₁₀ oxide", "family": "amorphous oxide semiconductors", "design": {"base": "Zn", "second": "Sn", "second_percent": 26, "third": "Ga", "third_percent": 10, "fourth": null, "fourth_percent": 0}, "nominal_atomic_percent": {"Ga": 4.33, "O": 56.71, "Sn": 11.26, "Zn": 27.71}, "method": "One cell of this glass, which learned potentials quenched from the melt and DFT then relaxed. One cell's values scatter about the glass's. Springs kept the hot anions from pairing. So fast a quench leaves more disorder than a real glass has, and the composition may really crystallise or unmix. VASP then calculated the cells in r²SCAN+rVV10 at one k-point, without spin. A cell counts as relaxed if no force is over 0.15 eV/Å. A learned potential proposes how the ions follow a strain or a field, and directions in which it slides are pinned. That can leave one cell's modulus a fifth too high. The moduli are Voigt's averages, an upper bound. Neighbours are counted within 1.32 times the cation's usual distance to its three nearest anions, and their means are over the cations. The mean bond length averages each kind of bond's median. The formation energy is from the elements' crystals and molecules, whose runs had their own cutoff and k-meshes, with no correction. The electrons' responses are plain r²SCAN's. The spectrum is of independent electrons on a finer mesh, with the empty bands raised by HSE06's shift. Tauc's line is fitted where α is 30,000 to 200,000 per cm, and no gap is given where it ends well below the cells' lowest transitions. The index is at 633 nm, from ε∞ in a finite field, with that spectrum's dispersion.", "check_against_measurements": {"summary": "Against measurements on dense films and bulk glasses of oxides and oxynitrides, this method's mean error, and its root-mean-square error in a change, were: density 1% low and 5% (45 cases); Young's modulus 18% low and 21% (29 cases); index 1% high and 3% (34 cases); dielectric constant κ 3% low and 37% (76 cases); Tauc gap 13% low and 23% (31 cases, and 1 with no value). Over amorphous materials of all sorts, they were 1% high and 2% for 50 bond lengths, and 1% high and 13% for 53 coordination numbers. No formation energy or thermal conductivity was compared.", "properties": {"density": {"bar": "met", "least_change_taken_as_resolved": "12%"}, "Young's modulus": {"bar": "missed, with an error in a change of 21% (23% among films), against a bar of 11% and 64% for predicting no change", "least_change_taken_as_resolved": "26%"}, "refractive index": {"bar": "missed, with an error in a change of 4.1% among films, against a bar of 3.5% and 19% for predicting no change", "least_change_taken_as_resolved": "7%"}, "dielectric constant κ": {"bar": "missed, with an error in a change of 37% (45% among films), against a bar of 15% and 90% for predicting no change", "least_change_taken_as_resolved": "57%"}, "mean bond length": {"bar": "missed, with an error in a change of 2.7% among films, against a bar of 2% and 22% for predicting no change", "least_change_taken_as_resolved": "4%"}, "mean coordination number": {"bar": "missed, with an error in a change of 13% (15% among films), against a bar of 10% and 69% for predicting no change", "least_change_taken_as_resolved": "17%"}}}, "atoms_in_the_cell": {"Ga": 6, "O": 59, "Sn": 11, "Zn": 28}, "density_g_per_cm3": 5.946, "youngs_modulus_gpa": 109.073, "mean_coordination": 4.6, "mean_bond_length_angstrom": 1.998, "formation_energy_ev_per_atom": -1.681, "bulk_modulus_gpa": 95.955, "shear_modulus_gpa": 41.613, "failures": [], "structure_from_the_learned_potential": {"cubic_cell_side_angstrom": 10.798, "positions_angstrom": {"Ga": [[8.308, 8.657, 7.064], [6.142, 8.607, 5.321], [1.32, 6.799, 3.192], [5.663, 0.395, 2.142], [5.209, 2.246, 7.161], [0.725, 10.458, 1.817]], "O": [[8.713, 1.764, 5.299], [9.04, 2.632, 7.804], [0.754, 2.244, 6.53], [5.201, 9.449, 1.817], [2.15, 10.59, 4.991], [3.181, 0.941, 10.174], [8.37, 10.26, 8.326], [7.399, 9.182, 10.751], [0.664, 1.432, 1.149], [6.329, 1.805, 8.589], [7.197, 0.692, 3.039], [10.244, 10.169, 6.184], [1.328, 7.664, 6.604], [7.917, 5.463, 2.089], [10.252, 6.266, 3.189], [1.356, 7.388, 9.439], [9.092, 2.579, 2.269], [0.416, 3.254, 3.709], [9.743, 7.134, 0.264], [8.575, 0.718, 0.096], [10.386, 4.591, 6.219], [5.088, 6.165, 1.509], [8.178, 4.188, 4.32], [1.59, 5.661, 4.673], [10.713, 4.224, 1.039], [5.309, 10.005, 8.708], [5.689, 0.835, 0.341], [4.94, 4.078, 10.395], [3.057, 7.575, 3.722], [9.199, 7.626, 5.675], [0.099, 9.829, 0.087], [4.116, 8.3, 10.402], [1.553, 10.356, 8.326], [5.15, 4.874, 4.361], [9.402, 7.883, 8.426], [4.275, 1.249, 3.045], [4.779, 9.751, 4.797], [2.378, 9.709, 1.585], [3.046, 3.916, 2.09], [0.181, 2.323, 9.586], [6.528, 7.892, 7.042], [7.984, 3.609, 10.567], [10.181, 5.1, 9.131], [6.225, 7.337, 4.071], [4.884, 3.957, 7.462], [6.906, 6.376, 10.221], [8.573, 8.854, 2.742], [4.215, 6.506, 7.962], [10.235, 10.792, 3.127], [7.691, 9.692, 5.463], [1.728, 6.602, 1.365], [7.582, 4.984, 7.53], [1.913, 4.495, 7.422], [0.638, 8.482, 3.764], [3.085, 2.751, 4.807], [2.267, 4.827, 10.135], [5.675, 1.825, 5.381], [3.734, 1.139, 7.037], [6.003, 3.301, 2.097]], "Sn": [[9.659, 4.445, 2.862], [9.665, 9.172, 4.437], [6.89, 0.117, 9.62], [0.554, 5.842, 10.594], [4.417, 3.338, 3.374], [3.866, 0.77, 5.051], [0.085, 3.576, 8.006], [9.622, 2.471, 0.291], [1.486, 3.838, 5.43], [9.291, 8.903, 10.167], [6.532, 4.813, 0.69]], "Zn": [[7.008, 5.645, 4.028], [10.131, 1.675, 4.03], [2.077, 8.655, 5.146], [8.578, 3.747, 6.158], [4.525, 2.276, 10.496], [2.271, 8.162, 0.226], [9.198, 0.848, 7.033], [5.821, 5.684, 7.225], [8.884, 7.168, 2.007], [3.635, 4.549, 8.768], [7.45, 3.399, 8.712], [1.217, 0.718, 9.972], [8.486, 10.574, 1.857], [0.611, 8.665, 8.088], [5.838, 7.831, 0.548], [10.734, 6.454, 5.772], [2.291, 6.473, 7.773], [8.438, 6.044, 9.023], [3.732, 9.176, 2.995], [5.026, 8.1, 8.602], [1.445, 3.004, 1.89], [7.157, 0.659, 5.038], [3.476, 5.306, 0.767], [4.024, 10.161, 0.236], [4.569, 6.484, 3.434], [1.15, 0.366, 6.566], [7.407, 2.655, 3.254], [3.509, 10.711, 8.471]]}}, "structure_relaxed_by_dft": {"cubic_cell_side_angstrom": 10.791, "positions_angstrom": {"Ga": [[8.301, 8.644, 7.067], [6.13, 8.595, 5.319], [1.324, 6.796, 3.186], [5.671, 0.396, 2.135], [5.204, 2.248, 7.152], [0.727, 10.442, 1.843]], "O": [[8.702, 1.76, 5.319], [9.045, 2.63, 7.825], [0.759, 2.234, 6.527], [5.218, 9.432, 1.814], [2.14, 10.59, 4.971], [3.18, 0.94, 10.158], [8.365, 10.252, 8.313], [7.382, 9.165, 10.719], [0.657, 1.426, 1.159], [6.335, 1.802, 8.576], [7.196, 0.697, 3.055], [10.24, 10.145, 6.195], [1.32, 7.662, 6.588], [7.914, 5.449, 2.088], [10.244, 6.264, 3.212], [1.339, 7.385, 9.43], [9.079, 2.576, 2.266], [0.419, 3.26, 3.709], [9.74, 7.109, 0.288], [8.564, 0.72, 0.1], [10.384, 4.581, 6.214], [5.094, 6.163, 1.508], [8.185, 4.18, 4.318], [1.612, 5.654, 4.667], [10.706, 4.231, 1.04], [5.322, 10.002, 8.67], [5.689, 0.838, 0.329], [4.939, 4.081, 10.387], [3.055, 7.577, 3.721], [9.192, 7.617, 5.667], [0.096, 9.807, 0.106], [4.111, 8.303, 10.389], [1.549, 10.338, 8.325], [5.151, 4.863, 4.363], [9.4, 7.874, 8.434], [4.27, 1.247, 3.034], [4.765, 9.744, 4.796], [2.394, 9.712, 1.58], [3.042, 3.93, 2.089], [0.196, 2.324, 9.587], [6.517, 7.862, 7.043], [7.98, 3.613, 10.564], [10.176, 5.095, 9.122], [6.235, 7.327, 4.059], [4.872, 3.965, 7.442], [6.903, 6.371, 10.204], [8.563, 8.865, 2.732], [4.197, 6.51, 7.943], [10.22, 0.009, 3.153], [7.686, 9.681, 5.463], [1.732, 6.597, 1.355], [7.575, 4.975, 7.507], [1.917, 4.491, 7.421], [0.633, 8.501, 3.726], [3.074, 2.742, 4.793], [2.261, 4.811, 10.13], [5.668, 1.834, 5.36], [3.726, 1.13, 7.024], [5.993, 3.301, 2.092]], "Sn": [[9.659, 4.439, 2.862], [9.654, 9.17, 4.434], [6.893, 0.115, 9.607], [0.555, 5.834, 10.583], [4.408, 3.336, 3.367], [3.856, 0.773, 5.038], [0.094, 3.569, 8.003], [9.616, 2.472, 0.29], [1.492, 3.837, 5.432], [9.283, 8.865, 10.189], [6.53, 4.814, 0.687]], "Zn": [[7.005, 5.628, 4.026], [10.121, 1.689, 4.05], [2.076, 8.654, 5.137], [8.565, 3.738, 6.161], [4.518, 2.279, 10.477], [2.266, 8.17, 0.214], [9.194, 0.846, 7.049], [5.811, 5.691, 7.203], [8.861, 7.161, 2.031], [3.645, 4.558, 8.774], [7.44, 3.406, 8.708], [1.212, 0.707, 9.978], [8.505, 10.605, 1.873], [0.584, 8.663, 8.06], [5.835, 7.831, 0.548], [10.72, 6.44, 5.753], [2.274, 6.473, 7.777], [8.433, 6.03, 9.005], [3.738, 9.17, 2.982], [5.024, 8.094, 8.594], [1.448, 3.006, 1.878], [7.145, 0.654, 5.053], [3.471, 5.322, 0.763], [4.025, 10.165, 0.241], [4.568, 6.483, 3.434], [1.147, 0.362, 6.563], [7.394, 2.658, 3.26], [3.507, 10.686, 8.461]]}}, "run_times": ["melt and quench on the learned potential PET-MAD-S 1.6 (with VASP's single points, to correct its pressure), 6 runs (97 to 104 atoms): 2,191 to 4,944 s each on 16 vCPUs (AMD EPYC, Intel Xeon).", "r²SCAN+rVV10 relaxation in VASP, 6 runs (97 to 104 atoms): 1,124 to 2,986 s each on 16 vCPUs (AMD EPYC, Intel Xeon).", "r²SCAN response to a field in VASP, 4 runs (97 atoms): 2,939 to 3,568 s each on 16 vCPUs (AMD EPYC).", "r²SCAN+rVV10 force constants in VASP, 4 runs (97 atoms): 1,787 to 2,259 s each on 16 vCPUs (AMD EPYC, Intel Xeon).", "r²SCAN+rVV10 elastic constants in VASP, 6 runs (97 to 104 atoms): 1,997 to 3,433 s each on 16 vCPUs (AMD EPYC, Intel Xeon).", "HSE06 levels in VASP, 4 runs (97 atoms): 311 to 515 s each on 16 vCPUs (AMD EPYC, Intel Xeon).", "r²SCAN optical spectrum in VASP, 4 runs (97 atoms): 1,496 to 2,604 s each on 16 vCPUs (AMD EPYC, Intel Xeon)."]}